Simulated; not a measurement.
{"formula": "VN", "space_group": "Fm-3m", "property": "dilute substitutional solute", "of": {"solute": "Si"}, "method": {"name": "r²SCAN supercell, relaxed in a fixed cell and corrected for its strain", "program": "dft", "known_error": "In pure non-magnetic metals, plain r²SCAN missed 22 measured heats of solution by 0.13 eV on average and up to 0.5, 32 changes of volume by 0.6 Å³ and up to 3.8, with transition metals' the worst, and 18 bindings with a vacancy by 0.07 eV and up to 0.2, and all three heats at saturation were 0.3 to 0.7 eV too high; no compound was checked; no magnet was checked in this functional."}, "notes": ["One atom of Si took the place of one of V or N in an antiferromagnetic supercell of 88 atoms that repeats every 9.7 Å, and the atoms were relaxed in the fixed cell. Each of two unlike sites was calculated.", "No site between the atoms was calculated. Each relaxation kept its starting symmetry, so a lower form with less would have been missed. Zero-point motion and the entropy of vibrations are left out.", "The remaining notes are on the crystal's structure and ground state.", "A real form can lie above another if it is made at high pressure or temperature. DFT can also misrank two forms, as r²SCAN puts rutile above anatase, and hcp Co above bcc.", "r²SCAN can give a metal moments that are too large, or that the real one lacks, and can choose the wrong order."], "caution": "The crystal's structure or ground state is in some doubt; see the notes after the results.", "structure": {"cell": {"a": 4.148}, "sites": [["V", "4a", 0, 0, 0], ["N", "4b", 0.5, 0.5, 0.5]], "relaxed_in": "r²SCAN", "starting_structure": "a measured one from the Crystallography Open Database"}, "values": {"replaces": "V", "heat_of_solution_from_its_element_eV": -0.09, "chemical_potential_of_the_replaced_atom_for_that_heat_from_its_element_eV": -1.42, "heat_of_solution_at_saturation_eV": 1.35, "change_of_volume_Å3_per_solute_atom": -2.0}, "ground_state": {"method": "r²SCAN", "program": "dft", "energy_above_hull_meV_per_atom": 132, "magnetic_order": "antiferromagnetic"}, "notes_on_the_results": {"notes": ["Its heat of solution on V is −0.09 eV, counted from Si (space group Fd-3m), so dissolving it gives off heat. That is for the growth of the host that favours the solute most, with a chemical potential, counted from the element at 0 K, of −1.42 eV for V, in equilibrium with N₂ gas at 1000 K and 1 bar. It would be 4.64 eV on N, in the growth that favours each. At saturation the heat on V is 1.35 eV, with chemical potentials, counted from the elements at 0 K, of −0.89 eV for Si and −0.87 eV for V, in equilibrium with solid V₃N₂ (structure by analogy) and solid Si₃N₄ from the Materials Project. The higher that is, the less dissolves.", "Relaxing moves the nearest atoms: 6 N by 0.16 Å inwards on average. By the cell's stress and the host's bulk modulus, each atom of Si would shrink the crystal by 2.0 Å³, or 22% of a mean atom's volume. The Si has next to no moment.", "The remaining notes are on the crystal's structure and ground state.", "The crystal lies 132 meV per atom above another structure of this formula, one from the Materials Project in space group P-6m2.", "In its magnetic order, a distortion strains the crystal by up to 2.0%, which is averaged out in the structure that is given."]}, "run_times": {"this_property": ["Choice of a supercell: 2 s on 16 vCPUs (AMD EPYC).", "r²SCAN single point, 5 runs (spin-polarised): from 24 s (4 atoms, 4,620 k-points) to 9.2 min (88 atoms, 210 k-points) on 16 vCPUs (AMD EPYC), summing to 18 min.", "r²SCAN relaxation in a fixed cell, 4 runs (88 atoms, 3×3×3 k-mesh, spin-polarised): from 1.7 min (5 steps) to 3.4 min (7 steps) on 16 vCPUs (AMD EPYC), summing to 9.5 min.", "Together these used 7.3 vCPU-hours.", "Its runs, timed or not, include those on the perfect crystal, but not any shared ones behind its elements' energies and its competing phases."]}}